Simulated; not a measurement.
{"formula": "HgCd3Te4", "space_group": "I-42m", "property": "point defect", "of": {"defect": "Fe on Cd's site", "site": ["Cd", "2b", 0, 0, 0.5]}, "method": {"name": "r²SCAN+rVV10 supercell at one k-point, searched from several starting structures in PBEsol, corrected for its size, and set against HSE06's band edges", "program": "VASP 6.6.1, with our DFT code for the band edges and the permittivity, and pydefect 0.10.1 for the correction", "known_error": "Twenty-nine levels of Ti to Cu, nearly all in tetrahedral semiconductors, were 0.2 eV from measured ones on average, but both in gaps of over 3.5 eV were 0.8 too high; formation energies were 0.5 eV off for Schottky and Frenkel pairs, nearly all in halides, and a like calculation of neutral oxygen vacancies was 0.8 eV off."}, "notes": ["Where Fe has a partly filled d or f shell, its levels are less sure, since r²SCAN misplaces such a shell.", "An electron that might trap itself beside it wasn't sought. Places off the site weren't searched at a charge of 0, and so small an ion may lie lower at one. Only the nearest neighbours are listed, so longer bonds may be left out.", "The remaining notes are on the crystal's structure and ground state.", "Without spin–orbit coupling, a narrow gap in r²SCAN+rVV10 of a compound of Sb, Te, Hg or Tl can be too wide as well as too narrow.", "With spin–orbit coupling a gap in r²SCAN+rVV10 is usually too narrow, so it needn't be nearer the real one than the gap without."], "caution": "Some of these results are doubtful; see the notes after them.", "structure": {"cell": {"a": 6.518, "c": 13.042}, "sites": [["Hg", "2a", 0, 0, 0], ["Cd", "2b", 0, 0, 0.5], ["Cd", "4d", 0, 0.5, 0.25], ["Te", "8i", 0.2494, 0.2494, 0.3747]], "relaxed_in": "r²SCAN+rVV10", "starting_structure": "a calculated one from the Alexandria database"}, "values": {"host_band_gap_eV": 1.15, "stable_charges": [1, 0], "transition_levels": [{"charges": "+1/0", "above_valence_band_eV": 0.34, "below_conduction_band_eV": 0.81}], "formation_energy_with_fermi_level_at_valence_band_top_eV": {"+1": 0.11, "0": 0.45, "-1": 1.76}, "formation_energy_with_fermi_level_in_mid_gap_eV": 0.45, "growth_for_these_energies": {"favours_the_defect": "most", "chemical_potentials_from_elements_at_0_K_eV": {"Fe": -0.1, "Cd": -0.93}, "in_equilibrium_with": ["solid HgTe from the Materials Project", "solid FeTe from the Materials Project"]}, "unpaired_electrons": {"+1": 5, "0": 4}, "capture_of_a_carrier": {"charge_before": 1, "captures": "electron", "zero_phonon_line_eV": 0.81, "relaxation_energy_eV": 0.12, "mean_phonon_energy_meV": null, "huang_rhys_factor": null, "classical_barrier_to_nonradiative_capture_eV": null, "emission_peak_if_radiative_eV": 0.69, "emission_width_at_300_K_eV": 0.18}}, "ground_state": {"method": "r²SCAN+rVV10", "program": "our DFT code", "energy_above_hull_meV_per_atom": 3, "magnetic_order": "none"}, "notes_on_the_results": {"notes": ["Charges from +4 to −2 were calculated, in a supercell of 48 atoms whose images lie 12.2 Å apart. There, at one mean-value k-point, away from Γ, VASP relaxed 32 defect structures with PBEsol, and then, with r²SCAN+rVV10, the best at each charge that the defect held. A relaxation stops, often at its first step in the second functional, once it is predicted to gain under 4 meV more in the first or 8 meV in the second, and that gain is counted. One that runs out of steps may have up to 50 meV left. The size correction (after Kumagai and Oba) uses a static permittivity of 12.9. Of two sites it is on the one that is lowest at a charge of 0, by 0.04 eV in PBEsol. Its other charges were started only there, and on another site its levels may differ.", "Aligned by the mean electrostatic potential, HSE06's valence-band top lies 0.21 eV below r²SCAN+rVV10's, and its conduction-band bottom 0.20 eV above r²SCAN+rVV10's, whose gap is 0.73 eV with the supercell's settings. These values leave out spin–orbit coupling, which narrows the ground state's gap by 0.25 eV. Unless it is said below, a deep level stays put while those edges move, so its depth changes by that edge's shift.", "No negative state was found to be stable in the gap (though the crossing (0/−1) lies only 0.16 eV inside the conduction band).", "At a charge of 0, with four unpaired electrons and 93% of the atoms' spin on one Fe, it has 4 Te at 2.64 Å, where Cd had 4 Te at 2.82 Å. At a charge of +1, with five unpaired electrons and 83% of the atoms' spin on one Fe, it has 4 Te at 2.62 Å, where Cd had 4 Te at 2.82 Å.", "These energies put the crystal 3 meV per atom above its competing phases of other formulas, which is within the functional's error, so it is taken as level with them, which narrows the chemical potentials' range or fixes them.", "At a charge of +1 the defect can capture an electron from the conduction-band bottom, which frees 0.81 eV. The atoms then move, by 2.7 amu^½ Å in mass-weighted distance, and give 0.12 eV to phonons, so the emission peaks at 0.69 eV. Of that relaxation, 0.06 eV is the correction for the cell's size, mostly for the ions' polarisation beyond it. The motion and its forces are only those within the cell. They relax too little within the cell for the phonons' energy to be told from noise, but by a classical estimate the band is 0.18 eV wide at half its height at 300 K. As it came, that energy is 17 meV, for a Huang–Rhys factor of 7.0, which is only for information. The two states' parabolas cross 1.0 eV up, which is the classical barrier to capture without light. Any error in HSE06's gap passes into these energies. This isn't the light of a transition within Fe's own d or f shells, which wasn't calculated. With so little relaxation the barrier can't be told from noise either. In our tests in GaN, this method's emission peaks were 0.15 to 0.9 eV too low.", "Another form of this crystal is 1 meV per atom lower, so this one may be unstable to a distortion that this supercell can't hold."]}, "run_times": {"this_property": ["Our DFT code, r²SCAN single point, 2 runs (8 atoms): 5 s (32 k-points) and 15 s (147 k-points) on 4 vCPUs (Intel Xeon 6975P-C).", "Our DFT code, r²SCAN single point with band energies, 3 runs (8 atoms, 75 k-points): from 7 s (bands at 4 k-points) to 22 s (bands at 61 k-points) on 4 vCPUs (AMD EPYC), summing to 49 s.", "Our DFT code, HSE06 single point (8 atoms, 75 k-points): 80 s on 16 vCPUs (Intel Xeon).", "Our DFT code, r²SCAN DFPT Γ-point phonons, permittivity and Born charges with their ground state (8 atoms, 147 k-points, further k-points of its own for the field's response): 69 s on 16 vCPUs (AMD EPYC).", "pydefect, finite-size charge corrections, 35 runs: 2 s each on 4 vCPUs (Intel Xeon), summing to 70 s.", "Its runs, timed or not, include those on the perfect crystal, and any on an element, but not those behind its hull of competing phases."]}}